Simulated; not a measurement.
{"formula": "Fe3Ga2Si3", "space_group": "P-1", "property": "electric field gradients and quadrupole couplings", "method": {"name": "r²SCAN", "program": "dft", "known_error": "In our tests on 74 crystals, none a known magnet or with a U, 83 quadrupole couplings lay typically 10% from the measured ones, but small ones can be far off, and in four salts with nearly degenerate d orbitals Fe's Mössbauer splittings were mostly 1.6 to 3 times too large."}, "notes": ["The gradients are for atoms at rest. Vzz is the tensor's principal value of largest size. A coupling is the size of eQVzz/h, for the isotope's tabulated quadrupole moment Q (Stone, IAEA, INDC(NDS)-0833, 2021). A site's number counts its element's sites in the structure's order.", "The gradients are those of the magnetic state, whose order, uneven filling of the orbitals or slight distortion can give a site a gradient or an asymmetry that the structure's symmetry forbids. Where it makes a site's atoms differ, the largest is given. An NQR line leaves out the hyperfine field of that order, which would split it.", "The remaining notes are on the crystal's structure and ground state.", "r²SCAN puts the magnetic metals Cr, Fe and Co too low in energy beside many of their compounds, so one that has been made can seem unstable, most of all where that element is among its competing phases.", "In an intermetallic compound, boride, carbide or silicide of a transition metal, the gap in r²SCAN can be too wide as well as too narrow.", "r²SCAN can choose the wrong magnetic order, or give one to a crystal that really has none."], "caution": "Some of these results are doubtful; see the notes after them.", "structure": {"cell": {"a": 4.574, "b": 6.339, "c": 7.454, "alpha": 102.58, "beta": 107, "gamma": 100.24}, "sites": [["Fe", "2i", 0.0404, 0.2886, 0.4173], ["Fe", "2i", 0.1332, 0.3156, 0.0557], ["Fe", "2i", 0.3655, 0.0311, 0.2342], ["Ga", "2i", 0.0324, 0.6299, 0.2678], ["Ga", "2i", 0.4271, 0.6765, 0.0721], ["Si", "2i", 0.1842, 0.9744, 0.891], ["Si", "2i", 0.2679, 0.026, 0.5227], ["Si", "2i", 0.4627, 0.5931, 0.6496]], "relaxed_in": "r²SCAN", "starting_structure": "a guess, made by putting other elements into another crystal's structure, and relaxing or resizing it with learned potentials"}, "values": {"sites": {"Fe1": {"Vzz_1e21_V_per_m2": -1.43, "asymmetry": 0.75}, "Fe2": {"Vzz_1e21_V_per_m2": -3.31, "asymmetry": 0.8}, "Fe3": {"Vzz_1e21_V_per_m2": -2.99, "asymmetry": 0.45}, "Ga1": {"Vzz_1e21_V_per_m2": 12.1, "asymmetry": 0.69, "Vzz_axis": "at 75° to its shortest bond (to Fe)", "isotope": "69Ga", "quadrupole_coupling_size_MHz": 50.0, "highest_NQR_line_MHz": 26.9}, "Ga2": {"Vzz_1e21_V_per_m2": 13.5, "asymmetry": 0.21, "Vzz_axis": "at 81° to its shortest bond (to Fe)", "isotope": "69Ga", "quadrupole_coupling_size_MHz": 55.8, "highest_NQR_line_MHz": 28.1}, "Si1": {"Vzz_1e21_V_per_m2": -2.95, "asymmetry": 0.54}, "Si2": {"Vzz_1e21_V_per_m2": -5.2, "asymmetry": 0.66}, "Si3": {"Vzz_1e21_V_per_m2": -4.38, "asymmetry": 0.58}}}, "ground_state": {"method": "r²SCAN", "program": "dft", "energy_above_hull_meV_per_atom": 68, "magnetic_order": "antiferromagnetic", "kind_of_order_is_decided_in_this_method": false}, "notes_on_the_results": {"notes": ["By Löwdin's projections, Ga1's p orbital along the axis of Vzz holds 0.57 electrons, and the two across it 0.81 each on average; Ga2's p orbital along the axis of Vzz holds 0.60 electrons, and the two across it 0.82 each on average. These counts move charge from anions to cations, so they compare only between sites with like neighbours, and to about 0.03 electron. In our tests such counts followed large changes of a gradient, but not always those of about 10%.", "Where the asymmetry is near 1, Vzz's sign and axis say little.", "The remaining notes are on the crystal's structure and ground state.", "The magnetic order is undecided, since the lowest states are too close to rank with confidence."]}, "run_times": {"this_property": ["r²SCAN single point with electric field gradients (16 atoms, 240 k-points, spin-polarised): 4.9 min on 16 vCPUs (AMD EPYC).", "r²SCAN single point (16 atoms, 240 k-points, spin-polarised): 5.4 min on 16 vCPUs (AMD EPYC).", "Together these used 2.8 vCPU-hours."]}}